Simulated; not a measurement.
{"formula": "Sr4Hf3O10", "space_group": "Cmce", "property": "orbital make-up of the electronic states", "method": {"name": "r²SCAN, with Löwdin's projections of the states", "program": "our DFT code", "known_error": "In our tests on 61 crystals, our DFT code and VASP agreed within 0.05 eV on a centre and 1 point on a share nine times in ten, but another choice of orbitals often changes a share by 10 to 60% of itself, and typically moves a centre by 0.1 eV, or by 0.3 for an early metal's d and 0.7 for a metal's p."}, "notes": ["Our DFT code projects the states on free atoms' orbitals, made orthogonal by Löwdin's method, and our own script averages over energy, so counts and shares are approximate.", "A shell's centre is the mean energy of the middle 80% of its filled states, over all its element's atoms, and its marks are the means around their 10% and 90% points. Its count includes its share of the bonds, so a formally empty shell has one too.", "What a shell has below the lowest energy that is counted, as in the 2s bands of N, O and F, is left out, so its count can be short.", "Energies are from the valence-band top, and states are counted down to −12 eV. A shell may have gaps between its marks, so its centre is a mean and needn't be a level. Weight in a distant band can pull a mark far out, and the centre too.", "The shares of the highest filled and the lowest empty state are means over any states that are degenerate with them. Those within 0.3 eV can differ, since a flatter band nearby can outweigh that state.", "The rest of the states lies in shells that aren't named, such as most elements' outer s, or in no orbital, as between the atoms. Most metals' empty p shells aren't projected on, so their neighbours' counts and shares take in part of that weight.", "The empty d shell of Sr is projected on for the shares, and not for the counts.", "The d shell of Sr is wide enough to take in part of the neighbours' states, so its weight in the filled states can be too high.", "These states are calculated without spin–orbit coupling, which would split Hf 5d.", "The remaining notes are on the crystal's structure and ground state.", "The gap in r²SCAN is typically 20 to 30% too narrow, by our tests."], "caution": "The crystal's structure or ground state is in some doubt; see the notes after the results.", "values": {"filled_shells": {"Hf 5d": {"electrons_per_atom": 1.8, "centre_eV": -2.7, "lower_mark_eV": -3.7, "upper_mark_eV": -1.4}, "O 2p": {"electrons_per_atom": 5.1, "centre_eV": -1.58, "lower_mark_eV": -3.4, "upper_mark_eV": -0.3}}, "shares_within_0.3_eV_of_the_valence_band_top_percent": {"O 2p": 95, "Sr 4d": 2, "Hf 5d": 1, "the rest": 2}, "shares_within_0.3_eV_of_the_conduction_band_bottom_percent": {"Hf 5d": 58, "Sr 4d": 28, "O 2p": 4, "the rest": 11}, "shares_of_the_highest_filled_state_percent": {"O 2p": 98, "Sr 4d": 1, "the rest": 1}, "shares_of_the_lowest_empty_state_percent": {"Hf 5d": 66, "Sr 4d": 30, "O 2p": 3, "the rest": 1}}, "structure": {"cell": {"a": 29.566, "b": 5.734, "c": 5.734}, "sites": [["Sr", "8d", 0.2943, 0, 0], ["Sr", "8d", 0.4303, 0, 0], ["Hf", "4a", 0, 0, 0], ["Hf", "8d", 0.141, 0, 0], ["O", "8d", 0.0702, 0, 0], ["O", "8d", 0.2114, 0, 0], ["O", "8f", 0, 0.195, 0.305], ["O", "16g", 0.1399, 0.2, 0.7]], "relaxed_in": "r²SCAN", "starting_structure": "a calculated one from the Alexandria database"}, "ground_state": {"method": "r²SCAN", "program": "our DFT code", "energy_above_hull_meV_per_atom": 10, "magnetic_order": "none"}, "notes_on_the_results": {"notes": ["The remaining notes are on the crystal's structure and ground state.", "Learned potentials relaxed some other structures of this formula and put them higher, and DFT didn't calculate them, so one may still be lower."]}, "run_times": {"this_property": ["Our DFT code, r²SCAN single point with density of states, 2 runs (34 atoms, 5×5×5 k-mesh, 10×10×10 k-mesh for the density of states): 5.0 to 5.8 min each on 16 vCPUs (AMD EPYC).", "Of these, the runs added for the analysis of the shells (methods run: r²SCAN) used 79 vCPU-minutes.", "Of these, the runs added for the analysis of the band edges (methods run: r²SCAN) used 93 vCPU-minutes.", "A calculation may also rest on runs that weren't added for it."]}}